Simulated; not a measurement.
{"material": "amorphous SiO₂/largely crystalline HfO₂ with an oxide layer of 75% La and 25% Hg", "family": "dipole layers between amorphous silica and largely crystalline hafnia", "design": {"dopant": "La", "codopant": "Hg", "share": 25}, "added_cations_1e14_per_cm2": {"Hg": 1.81, "La": 5.44}, "method": "Learned potentials made this structure. NEP89 quenched the two films, and PET-MAD relaxed them, and then, with every mass set to 25 u, melted the middle of the stack at 5000 K, held it at 3200 K for 4.5 ps, cooled it to 1400 K in 9 ps and then to 100 K, and relaxed it. r²SCAN at 500 eV (PAW, Γ point, dipole correction) then relaxed it for up to 12 steps, towards 0.12 eV/Å. Atoms tagged 0 stayed where the potentials put them, and those tagged 2 moved as one body. The undoped stacks' and crystalline oxides' values were calculated beforehand in the DFT code, with the same PAW files. A threshold shift is the vacuum step of a blank, which is the same stack with a layer of HfO₂, less this stack's.", "check_against_measurements": "This method missed its check: for six elements, differences between mean shifts were 0.32 V off, where 0.25 was allowed and predicting no change gives 0.44. That supports a large change's direction, and not its size. The other quantities are unchecked. No measured shift was compared for Hg.", "limits": "There is no silicon channel, gate metal or fixed charge, and the layer was put at the interface by hand. The potentials have no explicit long-range electrostatics. PET-MAD's energies favour large dipoles more than r²SCAN's do, so it probably exaggerates differences between layers. The slab's free faces can set its gap. The melt's height is fixed by an assumed volume for each oxide, which the added thickness mostly repeats.", "note": "This is one small glass. Its step scatters from glass to glass by 0.6 to 1.2 V, depending on the layer, so only the mean of many is a prediction. A state's shares are as the DFT code divides it among the atoms, and another division would give other shares.", "zero_of_the_shifts": "The blank only adds HfO₂ to HfO₂, which should shift nothing, yet its vacuum step lies 0.26 ± 0.05 V from that of the stack with no layer, for an unknown cause. So the zero of these shifts is unsure by about that much, and those from the blank were mostly more negative than the measured ones.", "threshold_shift_of_all_cells_V": {"mean": -0.756, "standard_error": 0.068, "cells": 102, "mean_from_the_stack_with_no_layer": -0.483}, "r2SCAN": {"vacuum_step_hafnia_less_silica_eV": 0.036, "slab_gap_eV": 2.892, "highest_filled_state_shares": {"O": 0.95, "Si": 0.0, "Hf": 0.05, "La": 0.0, "Hg": 0.0}, "lowest_empty_state_shares": {"O": 0.44, "Si": 0.04, "Hf": 0.02, "La": 0.01, "Hg": 0.49}, "threshold_shift_V": -0.986, "largest_force_left_eV_per_angstrom": 1.57, "dopants": {"Hg": {"effective_coordination_number": 6.01, "oxygen_bond_angstrom": 2.622, "share_of_its_oxygens_on_Si": 1.0, "share_of_its_oxygens_on_Hf": 0.07}, "La": {"effective_coordination_number": 5.0, "oxygen_bond_angstrom": 2.406, "share_of_its_oxygens_on_Si": 0.19, "share_of_its_oxygens_on_Hf": 0.67}}, "Si_O_Si_bridges": 45, "oxygens_on_one_Si": 7, "O_O_bonds": 1}, "structure_from_the_learned_potentials": {"cell_angstrom": [10.5, 10.5, 29.0], "elements": "O O O O Si O O Si O O O Si O O Si O O Si O O O O O O O O O O Si O Si O Si O O Si O Si O O O O Si O Si O O Si O O Si Si Si O O Si O O O O O Si Si O Si Si O Si Si Si O O O O O O O O O O Hf Hf Hf Hf Hf O Hf O O Hf Hf O O O O O O O O Hf O O O Hf Hf O Hf O O Hf Hf O Hf O O Hf O O O O O O Hf O O Hf Hf Hf O O Hf Hf Hf O Hf O O O O O O O O O O La La La O La Hg La O O La O O O O O O O Hg", "tags": "0100001010110000100011001011011001110111011010101010100011111110001101102121212122212111221212222211221212211112222121111221121121112222111112211111111111111111111", "positions_angstrom": [[1.927, 1.31, 7.524], [8.422, 9.821, 12.631], [3.949, 4.829, 5.753], [0.362, 1.265, 5.403], [1.901, 1.433, 5.891], [4.692, 8.739, 5.268], [6.622, 6.938, 11.951], [2.369, 4.428, 5.883], [1.168, 1.429, 11.868], [0.579, 6.617, 7.326], [0.336, 6.374, 11.722], [5.296, 6.994, 12.87], [9.398, 4.539, 7.104], [5.057, 4.369, 7.953], [8.849, 8.543, 5.948], [2.846, 0.21, 5.376], [0.781, 9.01, 11.771], [0.757, 1.27, 8.64], [10.086, 7.746, 5.227], [2.122, 8.178, 5.748], [9.135, 1.432, 11.086], [10.422, 3.716, 11.727], [7.41, 8.107, 5.315], [7.438, 3.297, 8.329], [5.45, 2.583, 9.823], [5.612, 6.641, 6.562], [4.711, 7.969, 9.465], [2.172, 7.318, 10.172], [5.364, 5.053, 6.522], [0.01, 5.144, 9.432], [3.878, 4.853, 14.371], [6.166, 9.104, 7.387], [8.04, 3.655, 6.852], [2.329, 4.667, 13.854], [8.51, 5.318, 11.222], [8.711, 8.331, 9.132], [9.86, 1.13, 7.836], [1.833, 10.347, 11.465], [4.133, 1.338, 11.6], [0.534, 2.61, 9.535], [2.357, 2.89, 5.329], [8.271, 9.712, 9.864], [7.24, 6.157, 10.687], [6.804, 4.389, 6.041], [0.023, 2.235, 11.045], [1.598, 4.3, 7.338], [3.131, 9.643, 10.682], [5.981, 8.136, 6.079], [6.689, 0.798, 11.365], [1.528, 5.65, 5.128], [5.315, 1.14, 10.554], [9.491, 1.085, 6.248], [6.086, 3.808, 9.074], [8.904, 10.156, 5.797], [3.611, 9.394, 7.574], [0.962, 7.053, 5.809], [4.991, 5.441, 13.319], [10.14, 7.886, 9.694], [7.628, 7.182, 9.52], [1.066, 0.156, 9.782], [6.239, 5.034, 10.117], [8.176, 0.1, 11.266], [3.533, 8.112, 10.587], [8.875, 8.168, 7.522], [4.966, 9.235, 8.466], [0.256, 5.11, 7.842], [4.045, 7.464, 11.972], [10.093, 5.125, 11.007], [3.306, 9.262, 5.975], [0.725, 7.696, 10.841], [5.242, 0.061, 9.336], [8.444, 2.309, 6.028], [2.65, 6.543, 23.81], [2.396, 0.015, 20.194], [2.646, 1.294, 23.813], [6.161, 7.913, 19.701], [6.148, 8.984, 23.869], [9.641, 10.465, 20.199], [4.395, 1.334, 21.859], [4.2, 8.007, 18.063], [9.649, 5.172, 22.339], [4.398, 2.587, 23.443], [0.899, 7.836, 23.44], [9.673, 9.598, 18.134], [7.897, 7.836, 23.44], [5.751, 0.988, 14.958], [1.079, 6.582, 19.644], [0.559, 7.123, 15.374], [7.897, 1.336, 21.858], [0.898, 2.586, 23.441], [0.855, 1.327, 19.732], [2.649, 8.984, 23.872], [0.73, 8.237, 18.494], [0.9, 4.058, 22.052], [0.894, 1.335, 21.857], [2.649, 3.735, 23.87], [9.647, 6.54, 23.811], [7.895, 6.586, 21.856], [9.424, 9.232, 16.181], [4.472, 7.875, 16.032], [6.146, 6.543, 23.81], [9.648, 3.732, 23.864], [2.705, 7.862, 20.011], [2.651, 10.422, 22.344], [1.343, 5.348, 15.707], [6.148, 1.294, 23.813], [6.148, 5.172, 22.34], [6.982, 2.899, 19.202], [9.71, 5.783, 20.148], [7.796, 6.555, 19.733], [2.593, 9.36, 18.584], [7.898, 9.309, 22.053], [6.148, 10.423, 22.343], [9.649, 8.98, 23.864], [6.149, 3.734, 23.867], [7.907, 1.311, 19.695], [4.396, 6.584, 21.854], [4.532, 5.43, 18.187], [9.665, 2.009, 18.709], [1.904, 2.874, 19.377], [6.124, 5.397, 20.242], [4.398, 4.057, 22.053], [4.398, 7.834, 23.441], [6.273, 8.642, 16.589], [8.551, 1.563, 14.941], [7.899, 2.587, 23.441], [5.945, 9.539, 18.475], [6.141, 4.112, 17.95], [4.398, 9.307, 22.054], [2.705, 5.335, 20.146], [2.886, 4.107, 18.259], [4.45, 6.716, 19.731], [9.65, 10.422, 22.341], [0.902, 9.308, 22.054], [2.649, 5.172, 22.34], [7.898, 4.059, 22.052], [6.326, 0.092, 20.202], [7.62, 5.608, 17.992], [4.445, 2.941, 17.69], [8.658, 7.927, 18.522], [3.65, 5.995, 15.537], [9.648, 1.29, 23.813], [0.897, 6.583, 21.856], [2.042, 3.514, 16.516], [7.744, 0.052, 18.053], [10.234, 2.303, 16.342], [1.062, 9.45, 14.54], [3.646, 1.396, 16.025], [10.016, 4.655, 15.78], [8.934, 6.737, 16.442], [2.951, 2.783, 12.6], [7.446, 10.01, 14.821], [5.503, 7.888, 14.182], [6.848, 3.886, 16.137], [6.809, 2.878, 14.25], [4.26, 0.03, 18.053], [1.02, 0.198, 17.99], [3.051, 9.173, 15.944], [1.478, 5.691, 17.808], [1.351, 1.076, 15.341], [2.437, 10.268, 13.019], [4.401, 3.365, 14.664], [2.995, 4.534, 10.355]]}, "structure_after_r2SCAN": {"cell_angstrom": [10.5, 10.5, 29.0], "elements": "O O O O Si O O Si O O O Si O O Si O O Si O O O O O O O O O O Si O Si O Si O O Si O Si O O O O Si O Si O O Si O O Si Si Si O O Si O O O O O Si Si O Si Si O Si Si Si O O O O O O O O O O Hf Hf Hf Hf Hf O Hf O O Hf Hf O O O O O O O O Hf O O O Hf Hf O Hf O O Hf Hf O Hf O O Hf O O O O O O Hf O O Hf Hf Hf O O Hf Hf Hf O Hf O O O O O O O O O O La La La O La Hg La O O La O O O O O O O Hg", "tags": "0100001010110000100011001011011001110111011010101010100011111110001101102121212122212111221212222211221212211112222121111221121121112222111112211111111111111111111", "positions_angstrom": [[1.927, 1.31, 7.524], [8.333, 9.806, 12.435], [3.949, 4.829, 5.753], [0.362, 1.265, 5.403], [1.901, 1.433, 5.891], [4.692, 8.739, 5.268], [6.537, 7.026, 11.83], [2.369, 4.428, 5.883], [0.942, 1.37, 11.92], [0.579, 6.617, 7.326], [0.405, 6.456, 11.692], [5.226, 6.763, 12.738], [9.398, 4.539, 7.104], [5.057, 4.369, 7.953], [8.849, 8.543, 5.948], [2.846, 0.21, 5.376], [0.962, 9.081, 11.868], [0.757, 1.27, 8.64], [10.086, 7.746, 5.227], [2.122, 8.178, 5.748], [8.921, 1.539, 11.03], [10.327, 3.759, 11.706], [7.41, 8.107, 5.315], [7.438, 3.297, 8.329], [5.439, 2.644, 9.86], [5.612, 6.641, 6.562], [4.703, 7.997, 9.489], [2.092, 7.491, 10.022], [5.364, 5.053, 6.522], [-0.013, 5.185, 9.428], [4.141, 4.374, 14.021], [6.166, 9.104, 7.387], [8.04, 3.655, 6.852], [2.536, 4.375, 13.536], [8.547, 5.502, 11.245], [8.638, 8.421, 9.106], [9.86, 1.13, 7.836], [1.89, 10.489, 11.415], [3.727, 1.336, 11.124], [0.474, 2.575, 9.568], [2.357, 2.89, 5.329], [8.108, 9.839, 9.715], [7.242, 6.229, 10.634], [6.804, 4.389, 6.041], [-0.122, 2.251, 11.061], [1.598, 4.3, 7.338], [3.236, 9.564, 10.987], [5.981, 8.136, 6.079], [6.475, 0.808, 11.353], [1.528, 5.65, 5.128], [5.167, 1.164, 10.434], [9.491, 1.085, 6.248], [6.1, 3.827, 9.069], [8.904, 10.156, 5.797], [3.611, 9.394, 7.574], [0.962, 7.053, 5.809], [5.102, 5.147, 12.952], [10.033, 8.082, 9.823], [7.585, 7.241, 9.45], [1.23, 0.153, 9.769], [6.314, 5.044, 10.09], [7.996, 0.154, 11.154], [3.505, 8.058, 10.591], [8.875, 8.168, 7.522], [4.966, 9.235, 8.466], [0.256, 5.11, 7.842], [3.912, 7.24, 11.914], [10.11, 5.214, 11.007], [3.306, 9.262, 5.975], [0.72, 7.826, 10.841], [5.218, 0.117, 9.22], [8.444, 2.309, 6.028], [3.302, 6.034, 23.345], [3.035, -0.412, 19.741], [3.298, 0.785, 23.348], [6.888, 7.41, 19.291], [6.799, 8.474, 23.404], [10.258, 9.965, 19.659], [5.046, 0.824, 21.394], [4.882, 7.745, 17.917], [10.3, 4.663, 21.874], [5.05, 2.078, 22.978], [1.551, 7.326, 22.976], [10.282, 9.041, 17.758], [8.548, 7.327, 22.975], [6.218, 0.658, 14.657], [1.7, 6.119, 19.25], [0.661, 6.478, 15.062], [8.549, 0.827, 21.393], [1.55, 2.076, 22.976], [1.51, 0.892, 19.283], [3.3, 8.475, 23.407], [1.338, 7.797, 18.145], [1.551, 3.548, 21.588], [1.546, 0.826, 21.392], [3.3, 3.226, 23.405], [10.298, 6.031, 23.346], [8.547, 6.077, 21.391], [10.257, 9.261, 15.718], [5.002, 6.936, 16.06], [6.798, 6.033, 23.346], [10.3, 3.222, 23.399], [3.299, 7.379, 19.621], [3.302, 9.913, 21.879], [1.569, 4.755, 15.437], [6.799, 0.784, 23.348], [6.799, 4.663, 21.875], [7.474, 2.289, 18.467], [10.368, 5.316, 19.741], [8.49, 6.049, 19.29], [3.194, 8.892, 18.193], [8.549, 8.8, 21.588], [6.8, 9.913, 21.878], [10.3, 8.471, 23.399], [6.8, 3.225, 23.402], [8.513, 0.897, 19.183], [5.047, 6.074, 21.389], [5.149, 5.289, 17.555], [10.301, 1.632, 18.314], [2.663, 2.361, 18.879], [6.73, 4.863, 19.66], [5.049, 3.548, 21.588], [5.049, 7.325, 22.976], [6.904, 7.79, 16.244], [8.851, 1.365, 14.695], [8.55, 2.078, 22.976], [6.58, 9.097, 18.086], [6.711, 3.784, 17.556], [5.05, 8.798, 21.589], [3.387, 4.854, 19.628], [3.433, 3.723, 17.77], [5.098, 6.319, 19.363], [10.301, 9.913, 21.876], [1.553, 8.799, 21.589], [3.3, 4.663, 21.875], [8.549, 3.549, 21.587], [6.97, -0.374, 19.726], [8.588, 4.754, 17.746], [5.011, 2.691, 17.132], [9.235, 7.358, 17.903], [3.908, 5.286, 15.337], [10.3, 0.781, 23.348], [1.549, 6.074, 21.391], [2.408, 2.901, 16.105], [8.373, -0.44, 17.542], [10.732, 1.597, 15.947], [1.668, 8.448, 14.387], [4.189, 0.974, 15.694], [10.336, 3.916, 15.416], [8.934, 5.959, 15.879], [2.898, 2.943, 12.036], [7.959, 9.698, 14.776], [5.389, 7.476, 14.148], [6.984, 4.222, 15.536], [7.156, 2.56, 13.912], [4.9, -0.413, 17.435], [1.682, -0.188, 17.481], [3.444, 8.158, 15.847], [1.946, 5.183, 17.406], [1.906, 0.316, 14.346], [2.691, 10.572, 13.111], [4.696, 2.881, 14.097], [2.971, 4.716, 9.913]]}, "run_times": ["melt and quench of 2 cells with the learned potential PET-MAD, 64 runs (163 atoms): 2,840 to 6,545 s each on 4 vCPUs (AMD EPYC, Intel Xeon).", "r²SCAN relaxation, 112 runs (163 atoms): 130 to 1,193 s each on 16 vCPUs (AMD EPYC, Intel Xeon).", "HSE06 single point, 4 runs (163 atoms): 837 to 1,008 s each on 16 vCPUs (Intel Xeon)."]}